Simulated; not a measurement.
{"formula": "K3Ba2WO6", "space_group": "P-1", "property": "relaxed structure and formation energy", "method": {"name": "r²SCAN+U (U = 3 eV on W)", "program": "dft", "known_error": "On oxides and halides with a U in our tests, it missed measured formation enthalpies by 0.03 eV per atom and volumes by 1% on average. Its competing phases and elements may have used any of our builds. Put on one zero, their energies agreed within 0.13 meV per atom in nine of ten, but about one magnetic run in fifty ended in another state."}, "notes": ["A learned potential took the relaxation's first steps, and DFT finished it. No distortion of lower symmetry was looked for, except any that an order of spins or orbitals brings, so the crystal may be unstable against one.", "The values with spin–orbit coupling rest on a further run, with no atom moved and the spins started along c. All the others leave it out.", "The hull is built from a list of measured and predicted phases of these elements, in the same method. Most of those were relaxed by a learned potential and then loosely by DFT, which in a few left the potential's cell as it was.", "The energies of the metals with a U, and of O₂, F₂ and Cl₂, each have a shift that is fitted to measured formation enthalpies.", "A label such as K1 counts that element's sites, in the structure's order.", "The formation energy is relative to bcc K, bcc Ba, W's fitted energy and O₂'s fitted energy.", "Our list of phases has no other structure of this formula, so none was compared.", "The formation energy isn't corrected for spin–orbit coupling.", "The gap in r²SCAN+U may be too narrow, but a U on Mo or W can also open a gap in a crystal that is really a metal.", "The magnetic orders were compared without spin–orbit coupling, which is strong on W, and can change which is lowest.", "r²SCAN+U can choose the wrong magnetic order, or give one to a crystal that really has none.", "A U can give moments to a compound with one d electron that really has none, as it does the metal SrVO₃, and VO₂, whose ions really pair.", "With a U, an order of the d orbitals can distort a crystal far more than it really does."], "caution": "Some of these results are doubtful; see the notes after them.", "values": {"formation_energy_eV_per_atom": -2.268, "energy_above_hull_meV_per_atom": 77, "band_gap_eV": 1.1, "gap_is_direct": false, "least_direct_gap_eV": 1.22, "density_g_per_cm3": 5.18, "volume_Å3_per_atom": 17.93, "magnetic_order": "ferromagnetic", "kind_of_order_is_decided_in_this_method": false, "net_moment_μB_per_formula_unit": 1.0, "band_gap_with_spin_orbit_eV": 1.09, "dimensions_of_bonding": 3, "is_polar": false, "nearest_neighbours_Å": {"W–O": 1.94, "Ba–O": 2.61, "K–O": 2.62}, "neighbours": {"K1": "6 O (2 at 2.69, 2 at 2.71 and 2 at 3.15 Å)", "K2": "6 O (4 at 2.62 to 2.69 and 2 at 3.22 to 3.49 Å) and 1 K at 3.39 Å [1 more O at 4.03 Å]", "Ba": "6 O at 2.61 to 2.73 Å", "W": "6 O (2 at 1.94, 2 at 2.07 and 2 at 2.08 Å) [WO₆ octahedron]", "O1, O2 and O3": "1 W at 1.94 to 2.08 Å, 3 K (2 at 2.62 to 2.71 and 1 at 3.15 to 3.49 Å) and 2 Ba at 2.61 to 2.73 Å"}, "shortest_distances_of_other_pairs_Å": {"Ba–W": 3.64, "K–W": 3.64, "K–Ba": 3.65, "Ba–Ba": 3.66}, "lowest_mixture_of_other_formulas": [{"formula": "K4WO5", "space_group": "P-1", "share_of_atoms": 0.625, "formation_energy_eV_per_atom": -2.104, "structure_is_from": "the Materials Project"}, {"formula": "BaO", "space_group": "Fm-3m", "share_of_atoms": 0.292, "formation_energy_eV_per_atom": -2.833, "structure_is_from": "the Materials Project"}, {"formula": "Ba3WO6", "space_group": "P1", "share_of_atoms": 0.069, "formation_energy_eV_per_atom": -2.936, "structure_is_by_analogy": true}, {"formula": "W", "share_of_atoms": 0.014}], "energy_above_that_mixture_meV_per_atom": 77}, "structure": {"cell": {"a": 6.342, "b": 6.378, "c": 6.454, "alpha": 80.35, "beta": 70.77, "gamma": 60.8}, "sites": [["K", "1a", 0, 0, 0], ["K", "2i", 0.3567, 0.3042, 0.9963], ["Ba", "2i", 0.1695, 0.6666, 0.5005], ["W", "1f", 0.5, 0, 0.5], ["O", "2i", 0.1948, 0.2442, 0.6859], ["O", "2i", 0.2887, 0.0051, 0.3115], ["O", "2i", 0.4357, 0.7308, 0.6954]], "relaxed_in": "r²SCAN+U (U = 3 eV on W)", "before_relaxation": {"source": "a calculated one from the Alexandria database", "space_group": "C2/m", "cell": {"a": 6.445, "b": 11.343, "c": 6.557, "beta": 109.17}, "sites": [["K", "2a", 0, 0, 0], ["K", "4g", 0, 0.3505, 0], ["Ba", "4h", 0, 0.1669, 0.5], ["W", "2d", 0, 0.5, 0.5], ["O", "4i", 0.2904, 0, 0.6875], ["O", "8j", 0.1895, 0.3701, 0.6888]]}}, "notes_on_the_results": {"notes": ["The lowest orders that were compared lie within 1 meV per magnetic atom of each other, so in this method the crystal would order only below about 10 K, if at all, unless other pairs of spins couple more strongly.", "The crystal's relaxation began in space group C2/m with 12 atoms in the primitive cell, and didn't keep that symmetry.", "Through its 6 O, Ba shares edges with 3 Ba and 3 W. Through its 6 O, W shares edges with 6 Ba. That count leaves out K.", "The lowest calculated mixture of competing phases rests on the fitted energy of W, with which that metal's compounds are usually off by 0.1 eV for each of its atoms, and seldom by over 0.3. Alloys and other metal-rich compounds of W are left out in r²SCAN+U, and one of them might lower the mixture.", "The magnetic order is undecided, since the lowest states are too close to rank with confidence.", "Occupations of the d shells' natural orbitals, out of 1 for each spin, with U = 3 eV on W: W, majority 0.98, 0.38, 0.35, 0.31 × 2 and minority 0.36, 0.35, 0.28, 0.27, 0.22.", "The electrons with a U may settle in several states, and this is the lowest that a search found in this cell. The orbitals with a U have less symmetry than the starting structure, and the atoms were free to follow.", "The band gap runs from the top of the valence bands at a point near k = (0.22, 0.11, −0.29) in the majority spin to the bottom of the conduction bands at Γ in the other. The least direct gap within one spin lies at Γ. Here k is in the reciprocal axes of the conventional cell."]}, "run_times": {"relaxation_and_ground_state": ["The learned potential PET-MAD, first guess at the structure, which DFT may not use (12 atoms): 12 s on 4 vCPUs (AMD EPYC).", "r²SCAN+U single point, 15 runs (12 atoms): from 4 s (3×3×3 k-mesh, light settings) to 21 s (36 k-points, spin-polarised) on 4 vCPUs, summing to 2.4 min.", "r²SCAN+U single point, 8 runs (24 atoms, spin-polarised): from 7 s (18 k-points, light settings) to 1.9 min (105 k-points) on 16 vCPUs (Intel Xeon), summing to 3.3 min.", "r²SCAN+U search for the lowest filling of the orbitals, 3 runs (12 atoms, 18 k-points, spin-polarised, light settings): 8 to 95 s each on 4 vCPUs (AMD EPYC), summing to 2.6 min.", "r²SCAN+U relaxation, 5 runs (12 atoms, spin-polarised): from 22 s (48 k-points, 5 steps) to 2.8 min (192 k-points, 12 steps) on 16 vCPUs (Intel Xeon), summing to 4.9 min.", "r²SCAN+U single point with band energies, 2 runs (12 atoms, 210 k-points, spin-polarised): 64 s (bands at 22 k-points) and 1.9 min (bands at 198 k-points) on 16 vCPUs (Intel Xeon).", "r²SCAN+U single point with band energies (12 atoms, 3×3×3 k-mesh, bands at 19 k-points, spin-polarised): 10 s on 4 vCPUs (AMD EPYC).", "r²SCAN+U+SOC single point with band energies (12 atoms, 3×3×3 k-mesh, bands at 19 k-points): 14 s on 16 vCPUs (Intel Xeon).", "Together these used 3.4 vCPU-hours."]}}